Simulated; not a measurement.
{"formula": "PbBr2", "space_group": "Pnma", "property": "relaxed structure and ground state", "method": {"name": "MS2", "program": "VASP 6.6.1", "in_general": "The crystal is relaxed with density functional theory in VASP, a plane-wave PAW code, using MS2, a meta-GGA functional, with spin. DFT starts from a learned potential's guess (PET-MAD or PET-OMat) where that lies near the starting structure, and from the starting structure too where the guess goes far. A few collinear magnetic orders are tried wherever a moment survives, and the relaxation keeps the starting symmetry unless such an order lowers it. All this is at 0 K, for perfectly ordered crystals, without zero-point energy, spin–orbit coupling, a Hubbard U or long-range dispersion forces. VASP gives the energies, forces and stresses, and our own optimiser moves the atoms and the cell, with the stress corrected for the finite cutoff. In our tests, runs on one structure settled in states up to 0.17 eV per atom apart, and volumes were up to 8% too small.", "caveats": ["Spin–orbit coupling, which is left out, may narrow this gap. In our tests on 186 insulators with lead, pooled over methods from PBE and r²SCAN to hybrids and G₀W₀, it took 0.3 eV off the gap in the median, and up to 1.4."]}, "values": {"volume_Å3_per_atom": 30.96, "density_g_per_cm3": 6.56, "formation_energy_eV_per_atom": -0.874, "band_gap_eV": 3.4, "least_direct_gap_eV": 3.53, "magnetic_order": "none"}, "structure": {"cell": {"a": 8.066, "b": 4.713, "c": 9.774}, "sites": [["Pb", "4c", 0.2332, 0.25, 0.0809], ["Br", "4c", 0.0111, 0.25, 0.8435], ["Br", "4c", 0.1415, 0.25, 0.4158]], "relaxed_in": "MS2", "starting_structure": "a measured one from the Crystallography Open Database", "before_relaxation": {"space_group": "Pnma", "cell": {"a": 8.068, "b": 4.767, "c": 9.466}, "sites": [["Pb", "4c", 0.235, 0.25, 0.087], ["Br", "4c", 0.02, 0.25, 0.83], ["Br", "4c", 0.14, 0.25, 0.43]]}}, "measured": ["Measured at an unlisted temperature: a = 8.068 Å, b = 4.767 Å and c = 9.466 Å (Wyckoff, Crystal Structures, volume 1, 1963; COD 9009196). The relaxed volume is 2.1% larger. In the measured cell, the relaxed fractional coordinates put every atom within 0.15 Å of its measured place."], "notes_on_the_results": {"notes": ["Relaxed PbBr₂: space group Pnma, 12 atoms in the primitive cell, 30.96 Å³ per atom, 6.56 g/cm³", "Neighbours: Pb has 7 Br at 2.93 to 3.36 Å. Br1 has 3 Pb (1 at 2.93 and 2 at 3.16 Å). Br2 has 4 Pb (2 at 3.03, 1 at 3.29 and 1 at 3.36 Å).", "Formation energy: −0.874 eV per atom, from fcc Pb (space group Fm-3m) and solid Br₂ (space group Cmce).", "Magnetism: no moments survive from a start with parallel spins.", "Band gap (MS2): 3.40 eV, indirect, from a point near k = (0, 0.33, 0) to a point near k = (0.41, 0, 0.47). The least direct gap is 3.53 eV, at a point near k = (0.41, 0, 0.35). Spin–orbit coupling, which is left out, may narrow this gap. In our tests on 186 insulators with lead, pooled over methods from PBE and r²SCAN to hybrids and G₀W₀, it took 0.3 eV off the gap in the median, and up to 1.4. Here k is in the reciprocal axes of the conventional cell."]}, "run_times": {"this_calculation": ["VASP, MS2 single point (12 atoms, 16 k-points, spin-polarised, light settings): 4.0 min on 4 vCPUs (AMD EPYC).", "The learned potential PET-OMat, finite-difference Hessian to precondition DFT's relaxation, 2 runs (12 atoms): 8 to 14 s each on 4 vCPUs (AMD EPYC).", "VASP, MS2 relaxation, 2 runs (12 atoms): 3.1 min (16 k-points, 4 steps) and 5.2 min (60 k-points, 3 steps) on 16 vCPUs (AMD EPYC).", "VASP, MS2 single point with band energies (12 atoms, 45 k-points, bands at 118 k-points): 8.9 min on 16 vCPUs (AMD EPYC).", "Together these used 4.9 vCPU-hours."]}}